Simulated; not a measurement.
{"fragment": "Al(iPr-amd)Cl2", "formula": "AlC8H17N2Cl2", "abbreviations": {"iPr-amd": "N,N'-diisopropylacetamidinate, C8H17N2"}, "face": "NiAl(110)", "about": "Part of a network of reactions for the thermal atomic layer deposition of NiAl on itself. The slab was cut from the crystal at rev-vdW-DF2's lattice (a = 2.881 Å), and is 6.2 Å thick, with its lowest 50% of atoms held and Al and Ni outermost. In rev-vdW-DF2 it had the lowest surface energy of 8 endings of 5 low-index faces that aren't polar, each in its smallest cell, at chemical potentials midway between those of the film's equilibria with its two neighbouring solids. In rev-vdW-DF2's tests of this slab with Cl, CO and an adatom, a finer k-mesh than the energies' moved an energy of adsorption by up to 0.02 eV (1.2%), a wider cell (where the site was the same) by 0.01 eV (1.1%), and more held layers by 0.04 eV (2.9%), where the percentages are of those energies' mean size.", "method": "Plane-wave PAW DFT. rev-vdW-DF2 made the structures and vibrations, from starts that learned potentials proposed, and r²SCAN+rVV10, optB88-vdW and RPBE are single points on those structures. optB88-vdW is close kin to rev-vdW-DF2, so their agreement shows little, and RPBE has no dispersion, so it binds large fragments too weakly. A star marks what is adsorbed. Each fragment is alone in its cell on a clean face, where a film that grows is crowded and rough. Energies are electronic, with no zero-point energy unless they say so. The slab is Al56Ni56, with its lowest 56 atoms held, in a cell of 1.64 nm² by 25 Å, with a dipole correction. Its k-mesh is 2×2 shifted for structures and 3×3 for energies, which are extrapolated from a Gaussian smearing of 0.2 eV. Each energy had a search for lower electronic states. rev-vdW-DF2's also tested for a magnet, and the other methods have spin only where it found one. Free molecules and solids were relaxed in rev-vdW-DF2 too, in cells and meshes of their own, and each method has one cutoff for them and the slab. Atoms count as bonded within 1.22 times the sum of their covalent radii plus 0.1 Å, and hollows of different stacking aren't told apart. Wavenumbers are with the slab held still, so by the reduced mass the stretch of a bond to one of its atoms is too low, by up to about half where that atom is much the lighter.", "search": "The learned potential PET-MAD relaxed 112 starts, which were made by docking it at random sites. It then tried 96 changes to the lowest. Another learned potential relaxed 144 more starts. DFT relaxed 4 of the proposed structures.", "known_errors": ["Against 9 binding energies of H, O and small molecules on Ru, Rh and Ir, derived from measurements, the mean absolute error was 0.33 eV (29% of the mean size) in rev-vdW-DF2, 0.49 (43%) in r²SCAN+rVV10, 0.33 (29%) in optB88-vdW and 0.29 (25%) in RPBE. In rev-vdW-DF2, all of them were too strong. RPBE's error is mostly that of NH₃ and two alkanes, which it binds too weakly or not at all. In rev-vdW-DF2, 7 differences between them of over 0.2 eV (0.61 on average) were 25% off, and 100% had the right sign. So rev-vdW-DF2 missed our pass mark (0.2 eV and 25%, with differences under 50% off and 85% right in sign). Trends between faces are barely tested. No measured case had a halogen, a precursor or a large ligand, or was on Mo or a compound.", "In all 26 whole reactions that were checked against tabulated enthalpies (of metal halides, carbonyls and RuO₄), all four methods put the way from the gaseous precursor to the film too far uphill, by a mean 1.6 to 1.9 eV a molecule (47% to 57% of the mean size). Their spread doesn't show this error, and how it's shared among the steps is unknown.", "A random 75 early fragments were searched again, about three times as hard and from another seed. In rev-vdW-DF2 that found a state over 0.1 eV lower (3% of a mean formation energy) in 6 of them, by at most 0.8 eV. The larger ones among them had had about 50 to 65 starts on PET-MAD, where later ones have 112."], "first_starts_that_became_something_else_on_PET-MAD": {"Al(iPr-amd)Cl* + Cl*": 56, "Al(iPr-amd)* + 2 Cl*": 1}, "adsorption_energy_eV": {"reaction": "Al(iPr-amd)Cl2(g) → Al(iPr-amd)Cl2*", "rev-vdW-DF2": -1.19, "r²SCAN+rVV10": -1.24, "optB88-vdW": -1.33, "RPBE": 0.82, "range": "2.15 eV, 188% of their mean size (0.14 eV without RPBE)", "signs": "differ, but only by RPBE's"}, "formation_energy_eV": {"reaction": "Al(solid) + 8 CH4(g) + 2 NH3(g) + 2 HCl(g) → Al(iPr-amd)Cl2* + 11.5 H2(g)", "rev-vdW-DF2": 1.83, "r²SCAN+rVV10": 2.52, "optB88-vdW": 1.31, "RPBE": 5.77, "range": "4.46 eV, 156% of their mean size (1.21 eV without RPBE)", "signs": "agree"}, "desorption": {"about": "Whole, by detailed balance with an ideal gas, assuming that every collision sticks with no barrier, on 15 sites a nm². It may react sooner. The adsorbate's atoms vibrate harmonically on a rigid slab, with imaginary modes and those under 50 cm⁻¹ raised to that, which understates the entropy of what is loosely bound.", "°C": [200, 300, 400], "rev-vdW-DF2_zero_point_change_on_adsorbing_eV": 0.03, "free_energy_of_adsorption_at_10_Pa_eV": {"rev-vdW-DF2": [0.4, 0.72, 1.04], "r²SCAN+rVV10": [0.34, 0.66, 0.98], "optB88-vdW": [0.25, 0.57, 0.89]}, "log10_rate_constant_per_s": {"rev-vdW-DF2": [8.0, 10.0, 11.4], "r²SCAN+rVV10": [7.4, 9.5, 11.0], "optB88-vdW": [6.4, 8.7, 10.3], "range": [1.6, 1.3, 1.1]}, "unbound_at_this_structure_or_too_weakly_bound_for_a_rate_in": ["RPBE"]}, "in_rev-vdW-DF2": {"bonded": "Al to 3 Al and 1 Ni; N to 1 Al; Cl to 1 Al (×2)", "bonds_to_the_slab_Å": {"Al1–Ni(s)": [2.31], "Al1–Al(s)": [3.02, 3.07, 3.11], "N18–Al(s)": [2.03], "Cl29–Al(s)": [2.74], "Cl30–Al(s)": [2.58]}, "own_bonds_Å": {"C2–C6": 1.51, "Al1–N7": 1.89, "C6–N7": 1.35, "N7–C8": 1.49, "C8–C10": 1.53, "C8–C14": 1.53, "C6–N18": 1.34, "N18–C19": 1.49, "C19–C21": 1.53, "C19–C25": 1.53, "Al1–Cl29": 2.23, "Al1–Cl30": 2.26}, "bader_charge_e": -0.37, "bader_charges_e": {"Al1": 2.22, "C2": 0.02, "C6": 1.02, "N7": -1.37, "C8": 0.33, "C10": 0.03, "C14": 0.01, "N18": -1.33, "C19": 0.3, "C21": 0.02, "C25": 0.02, "Cl29": -0.83, "Cl30": -0.84}, "work_function_eV": {"clean": 4.87, "with_it": 4.15}, "d_band_centre_of_the_bonded_atoms_when_clean_eV": -1.54, "largest_move_of_a_slab_atom_Å": 0.51, "wavenumbers_cm-1": "38 45 53 59 65 82 91 108 118 131 133 147 153 163 185 200 209 213 226 251 270 281 293 330 366 373 392 399 416 433 451 507 572 580 716 771 827 873 900 903 921 930 931 991 1015 1026 1103 1111 1117 1125 1151 1166 1280 1292 1319 1342 1346 1352 1357 1368 1374 1412 1422 1427 1430 1430 1441 1445 1447 1449 1457 1462 1494 2708 2877 2934 2936 2938 2950 2983 2992 2999 3001 3010 3010 3022 3028 3035 3045 3110", "poses_and_their_eV_above_it_on_the_structures_mesh": [["Al to 3 Al and 1 Ni; N to 1 Al; Cl to 1 Al (×2)", 0.0], ["Al to 3 Al and 1 Ni; N to 1 Al; Cl to 1 Al", 0.06], ["Al to 2 Al and 1 Ni; N to 1 Al; Cl to 1 Al (×2)", 0.07]], "structure_Å": "Al1 0.00 0.00 2.07; C2 1.64 2.77 4.71; H3 0.84 3.33 5.20; H4 1.95 1.97 5.39; H5 2.49 3.45 4.55; C6 1.13 2.20 3.41; N7 1.26 0.88 3.18; C8 2.39 0.07 3.72; H9 2.48 -0.76 2.98; C10 2.10 -0.61 5.06; H11 2.12 0.10 5.90; H12 1.12 -1.10 5.06; H13 2.86 -1.37 5.26; C14 3.74 0.78 3.69; H15 3.85 1.39 2.78; H16 3.90 1.44 4.56; H17 4.55 0.03 3.70; N18 0.53 2.97 2.50; C19 0.02 4.33 2.86; H20 -0.25 4.75 1.86; C21 1.01 5.35 3.42; H22 0.64 6.36 3.16; H23 1.11 5.32 4.51; H24 2.01 5.25 2.97; C25 -1.29 4.25 3.63; H26 -2.03 3.65 3.08; H27 -1.70 5.26 3.77; H28 -1.17 3.80 4.63; Cl29 -2.01 0.64 2.79; Cl30 0.13 -2.18 2.65; Al(s) 0.34 -2.31 0.09; Al(s) 0.38 2.66 0.51; Al(s) -2.03 1.04 0.08; Ni(s) 0.32 0.22 -0.21"}, "run_times": ["a search for a fragment's poses with the learned potential PET-MAD (142 atoms): 1,604 s on 16 vCPUs (Intel Xeon).", "relaxations with a learned potential, and not DFT (142 atoms): 28 s on one shared H100.", "rev-vdW-DF2 relaxation of a slab, 5 runs (112 to 142 atoms): 39 to 2,004 s each on 16 vCPUs (AMD EPYC, Intel Xeon).", "rev-vdW-DF2 single point on a slab, with a search for lower electronic states, 4 runs (112 to 142 atoms): 30 to 611 s each on 16 vCPUs (AMD EPYC, Intel Xeon).", "r²SCAN+rVV10 single point on a slab, with a search for lower electronic states, 2 runs (112 to 142 atoms): 181 to 403 s each on 16 vCPUs (AMD EPYC, Intel Xeon).", "optB88-vdW single point on a slab, with a search for lower electronic states, 2 runs (112 to 142 atoms): 49 to 149 s each on 16 vCPUs (AMD EPYC, Intel Xeon).", "RPBE single point on a slab, with a search for lower electronic states, 2 runs (112 to 142 atoms): 39 to 51 s each on 16 vCPUs (AMD EPYC).", "rev-vdW-DF2 force constants of an adsorbate by finite differences in the DFT code, 5 runs (142 atoms): 909 to 2,865 s each on 16 vCPUs (AMD EPYC, Intel Xeon)."]}